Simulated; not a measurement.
{"formula": "YbPS4", "space_group": "I4_1/acd", "property": "magnetic ground state among collinear orders", "method": {"name": "r²SCAN", "program": "dft", "known_error": "On compounds of Ce, Yb and the actinides in our tests, it told rightly whether a magnet has a net moment or is an antiferromagnet in 29 of 41, and gave moments to 30 of 43 that have no magnetic order. Its competing phases and elements may have used any of our builds. Put on one zero, their energies agreed within 0.13 meV per atom in nine of ten, but about one magnetic run in fifty ended in another state."}, "notes": ["The moments are spins alone, and a site's is that within a sphere whose radius is about 0.4 of its atom's shortest bond.", "A label such as Yb1 counts that element's sites, in the structure's order.", "The values with spin–orbit coupling rest on a further run, with no atom moved and the spins started along c. All the others leave it out.", "r²SCAN binds trivalent Yb too weakly, by about 0.6 eV for each Yb atom beyond its usual error, and divalent YbCl₂ by 0.4, in our tests against measurement. It also puts Yb's filled 4f levels too high, which narrows the gap of a compound of divalent Yb or closes it.", "Beside the open 4f shell of trivalent Ce, Eu or Yb, the gap in r²SCAN usually opens at the 4f levels, and was 4 to 8 times too narrow in our tests on five oxides."], "caution": "Some of these results are doubtful; see the notes after them.", "values": {"magnetic_order": "antiferromagnetic", "kind_of_order_is_decided_in_this_method": true, "net_moment_μB_per_formula_unit": 0.0, "site_moments_μB": {"Yb1": [0.64, -0.64], "Yb2": [0.64, -0.64], "S1": [0.03, -0.03, 0.0]}, "with_spin_orbit": {"sizes_of_spin_moments_μB": {"Yb": 0.57}}, "without_it_on_the_same_k_points": {"sizes_of_spin_moments_μB": {"Yb": 0.64}}, "list_of_orders_from_another_structure_or_filling": [{"order": "the ground state's order (spins opposed in half of the Yb1–Yb2 pairs at 4.75 Å, half at 5.38 Å and all of the other Yb1–Yb1 pairs at 7.17 Å)", "energy_meV_per_magnetic_atom": -44}, {"order": "spins opposed in half of the Yb1–Yb2 pairs at 4.75 Å, half at 5.38 Å and none of the other Yb1–Yb1 pairs at 7.17 Å", "energy_meV_per_magnetic_atom": -42}, {"order": "spins opposed in half of the Yb1–Yb2 pairs at 4.75 Å, 3/4 at 5.38 Å and half of the other Yb1–Yb1 pairs at 7.17 Å", "energy_meV_per_magnetic_atom": -42}, {"order": "spins opposed in all of the Yb1–Yb2 pairs at 4.75 Å, half at 5.38 Å and half of the other Yb1–Yb1 pairs at 7.17 Å", "energy_meV_per_magnetic_atom": -37}, {"order": "parallel spins", "energy_meV_per_magnetic_atom": 0}]}, "structure": {"origin_choice": 2, "cell": {"a": 10.751, "c": 18.925}, "sites": [["Yb", "8a", 0, 0.25, 0.375], ["Yb", "8b", 0, 0.25, 0.125], ["P", "16e", 0.0364, 0, 0.25], ["S", "32g", 0.0672, 0.0064, 0.8398], ["S", "32g", 0.0892, 0.114, 0.0052]], "relaxed_in": "r²SCAN", "starting_structure": "a calculated one from the Materials Project"}, "ground_state": {"method": "r²SCAN", "program": "dft", "energy_above_hull_meV_per_atom": 0}, "notes_on_the_results": {"notes": ["By their coarse meshes of k-points, the list's energies can be several meV off.", "Spins are opposed in half of the Yb1–Yb2 pairs at 4.73 Å and in half at 5.38 Å.", "This is the lowest state found from 43 collinear starts. The list's distances and energies, per Yb, are from rougher runs with fewer k-points, on the structure to which parallel spins first relaxed. With the two compared states relaxed and with the full k-points, this state lies 5.8 meV per Yb below parallel spins. The list leaves out further states, from −42 up.", "Parallel spins gain 40 meV per Yb on leaving the crystal's symmetry, under which the electrons share a degenerate level's orbitals equally. That comes from filling some of those orbitals rather than others, together with the distortion, and mostly from the filling if the atoms hardly move. The comparison of the orders allows for it.", "Spin–orbit coupling, which the search of orders leaves out, splits an f shell's levels by itself, so the real crystal may gain nothing by distorting.", "In its magnetic order, a distortion shifts atoms by up to 0.03 Å, which is averaged out in the structure that is given. Before that averaging, Yb1 has 8 S at 2.79 to 3.05 Å.", "The list is from before parallel spins gained 40 meV per Yb, so its differences hold much of that gain, and aren't couplings of the spins.", "The ground state's band edges weren't searched for again with spin–orbit coupling, so its gap with that may be too wide."]}}